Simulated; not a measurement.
{"material": "amorphous Ti₇₉Pb₂₁ oxide", "nominal_atomic_percent": {"O": 64.16, "Pb": 7.53, "Ti": 28.32}, "how_its_cells_were_made": "The learned potential PET-MAD-S 1.6 cooled 6 melts of about 99 atoms (starting temperature 3000 to 3600 K) at 66 to 80 K/ps, with its pressure corrected to DFT's, to 45% of their starting temperature, and then to 300 K in a few ps. VASP, in r²SCAN+rVV10 without spin, then relaxed each glass's atoms and volume at 0 K. Springs kept the hot anions from pairing. So fast a quench leaves more disorder than a real glass has, and the composition may really crystallise or unmix.", "cell": "Number 6 of 6. One cell's values scatter about the glass's.", "atoms_in_the_cell": {"O": 64, "Pb": 8, "Ti": 28}, "structure": {"method": "A learned potential's quench, last relaxed in r²SCAN+rVV10 by our DFT code.", "cubic_cell_side_angstrom": 10.913, "positions_angstrom": {"O": [[8.1, 4.93, 0.44], [2.12, 7.77, 7.44], [4.8, 10.02, 7.97], [5.62, 10.78, 2.96], [6.58, 9.78, 9.91], [10.82, 0.84, 1.8], [2.89, 4.68, 8.48], [10.46, 0.93, 9.57], [2.37, 1.29, 0.16], [4.89, 7.24, 7.09], [3.83, 9.68, 10.55], [6.58, 8.13, 4.09], [10.31, 2.7, 4.17], [8.7, 6.18, 3.39], [4.08, 3.91, 4.96], [1.67, 2.65, 7.31], [2.92, 7.22, 9.82], [10.14, 9.85, 7.25], [6.84, 2.71, 1.38], [7.69, 7.29, 9.61], [9.8, 2.22, 6.94], [5.11, 5.9, 9.2], [3.85, 3.69, 10.86], [7.24, 9.86, 1.48], [4.51, 1.47, 5.75], [1.69, 3.6, 4.99], [4.23, 8.33, 2.67], [7.12, 8.29, 7.29], [6.5, 4.46, 4.82], [2.68, 5.78, 6.27], [7.61, 5.52, 7.48], [8.41, 1.0, 2.57], [1.0, 7.01, 1.34], [9.65, 2.68, 0.64], [4.7, 3.69, 7.25], [6.36, 3.37, 9.64], [0.19, 6.19, 4.47], [5.14, 0.92, 0.57], [4.29, 9.63, 5.2], [6.13, 5.32, 2.39], [1.74, 9.92, 8.74], [9.36, 9.7, 0.1], [6.58, 7.56, 1.21], [9.5, 4.62, 5.86], [1.23, 9.69, 0.68], [7.17, 2.69, 6.91], [0.08, 4.6, 2.55], [9.1, 7.33, 0.88], [2.4, 7.18, 4.02], [8.99, 3.6, 9.08], [4.36, 1.58, 9.03], [2.36, 10.39, 3.06], [1.42, 9.0, 5.29], [8.41, 3.78, 2.98], [6.44, 2.01, 4.24], [4.62, 3.01, 2.58], [0.94, 0.81, 5.39], [2.79, 5.0, 2.62], [10.5, 8.85, 2.81], [10.71, 7.23, 6.84], [2.41, 2.05, 2.45], [0.24, 8.07, 9.67], [6.69, 10.49, 5.9], [7.86, 1.12, 10.71]], "Pb": [[0.87, 2.79, 9.58], [8.63, 7.11, 5.75], [2.81, 0.31, 7.0], [10.35, 10.14, 4.79], [4.91, 6.26, 4.46], [8.59, 0.39, 7.93], [9.63, 6.05, 9.87], [4.32, 6.11, 0.56]], "Ti": [[5.01, 10.73, 9.77], [6.48, 3.6, 3.03], [4.66, 3.37, 9.11], [3.4, 6.47, 8.17], [1.64, 0.41, 1.63], [0.41, 8.67, 7.98], [2.88, 3.99, 6.58], [10.65, 8.46, 1.18], [5.58, 0.39, 4.77], [9.58, 2.36, 2.51], [5.59, 9.09, 6.67], [5.76, 3.07, 5.77], [3.85, 2.22, 0.99], [2.96, 9.02, 3.98], [1.38, 7.15, 5.75], [7.88, 3.17, 10.66], [2.94, 3.46, 3.54], [8.59, 3.72, 7.26], [0.37, 2.39, 5.79], [9.63, 0.68, 0.18], [2.16, 8.93, 10.16], [7.79, 6.14, 1.81], [1.23, 6.04, 2.83], [5.98, 8.85, 2.62], [7.72, 8.72, 0.03], [6.79, 0.76, 1.64], [6.53, 6.71, 8.26], [9.83, 4.76, 4.01]]}}, "density": {"method": "The volume that VASP's r²SCAN+rVV10 gave after the learned potential's quench.", "known_error": "It was 4% from the measured density (root mean square) in 45 oxide glasses and dense films.", "g_per_cm3": 5.14}, "thermal_conductivity": {"method": "Calculated by the harmonic theory of Allen and Feldman, in r²SCAN+rVV10 without spin, by our plane-wave PAW DFT code. That relaxed the cell's atoms again at its volume, to 0.003 eV/Å, and found its force constants by perturbation theory, at 500 eV and Γ. They were interpolated to 4×4×4 wavevectors, with the long-ranged forces of the Born charges. A mode's diffusivity sums its couplings to the others by the heat flux, and we gave that sum's delta function a Gaussian's standard deviation of 1.1 meV, which is four spacings of the lower half of the modes. The modes have Bose–Einstein statistics, and the structure is frozen at every temperature. Anharmonicity, the long free paths of sound waves, any electrons' heat and a film's interfaces are left out.", "known_error": "It usually reads low, and it failed its check on films. For about 55 bulk oxide glasses at room temperature, it gave a median 0.8 of the measured value, and 0.65 to 1.1 for eight in ten. About a quarter of those were measured as diffusivities, which we multiplied by our own heat capacities. For 19 oxide and nitride films the median was 0.8 too, but that range was 0.5 to 1.6, and it predicted the changes between one laboratory's films no better than assuming none. In–Zn and In–Ga–Zn oxides read 0.45 to 0.75, and no oxide of Hf or Zr could be checked. Other temperatures are nearly unchecked, and the cold values can be much lower still, as Si₃N₄'s was at 100 K.", "at_300_k_w_per_m_k": 0.945, "along_x_y_and_z_at_300_k_w_per_m_k": [0.88, 0.97, 0.985], "by_temperature_w_per_m_k": {"100 K": 0.429, "150 K": 0.627, "200 K": 0.77, "250 K": 0.872, "300 K": 0.945, "400 K": 1.04, "500 K": 1.09, "600 K": 1.12}}, "dielectric_response": {"method": "Perturbation theory in r²SCAN+rVV10 by our DFT code, on a shifted 2×2×2 mesh, with the ions' part from the harmonic modes at Γ. One soft mode can dominate that part in a cell.", "known_error": "These weren't themselves checked against measurements. In 356 oxide cells both constants were a median 2% above those of a method in VASP, whose static constant erred by about 25% against measured oxides. That one was 1.6 to 1.8 times too high for five of nine films with much La or Zr, and only 0.4 to 0.6 of the four highest measured constants, those of Nb₂O₅, SrTa₂O₆, LaLuO₃ and a bismuth borate.", "electronic_dielectric_constant": 5.32, "static_dielectric_constant": 30.6, "mean_born_charges_e": {"O": -2.66, "Pb": 3.43, "Ti": 5.1}}, "run_times": ["r²SCAN+rVV10 relaxation, perturbation theory with a field and Allen–Feldman sums in our DFT code (100 atoms): 652 s on 16 vCPUs (AMD EPYC)."]}